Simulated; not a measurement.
{"formula": "Ta5Si2.25Ga0.75", "space_group": "I4/mcm", "property": "random alloy", "of": {"alloy": "Ta5(Si1-xGax)3", "x": 0.25}, "method": {"name": "r²SCAN on a special quasirandom cell of 64 atoms, at 0 K and without the entropy of mixing", "program": "The DFT code, and icet 4.0 for the arrangement", "known_error": "We have no test on such alloys, and in our tests on eight alloys of two metals, the mixing energy missed the measured or fitted one by 17 meV per atom on average, and by 48 in Cu–Au."}, "notes": ["Neither end member was found to have moments, and the cell was calculated without spin.", "The distances are means over each shared site's 9 or 10 nearest atoms.", "Ga is spread evenly over 2 kinds of site, though real atoms may prefer one."], "structure": {"cell": {"a": 6.554, "c": 11.918}, "sites": [["Ta", "4c", 0, 0, 0], ["Ta", "16l", 0.1649, 0.6649, 0.1505], [{"Si": 0.75, "Ga": 0.25}, "4a", 0, 0, 0.25], [{"Si": 0.75, "Ga": 0.25}, "8h", 0.3698, 0.8698, 0]], "relaxed_in": "r²SCAN", "starting_structure": "one between the relaxed Ta5Si3 and Ta5Ga3, both begun in the structure of Ta5Si3, which is a measured one from the Crystallography Open Database"}, "values": {"mixing_energy_meV_per_atom": -24.6, "interaction_parameter_eV_per_shared_site": -0.35, "formation_energy_eV_per_atom": -0.608, "density_g_per_cm3": 13.24, "volume_Å3_per_atom": 16.0, "volume_above_vegards_law_percent": 0.0, "mean_nearest_neighbour_distances_Å": {"Ta–Si": 2.67, "Ta–Ga": 2.7, "Si–Si": 2.41, "Si–Ga": 2.42}}, "ground_state": {"method": "r²SCAN", "program": "dft", "energy_above_hull_meV_per_atom": 10}, "notes_on_the_results": {"notes": ["Among measured and predicted phases the hull is of Ta5GaSi2 (I4/mcm) and Ta5Si3 (I4/mcm), and lies 35 meV per atom below the end members in this structure, from which the mixing energy is taken.", "The mixing energy takes the end members on the cell's own k-points, and would be −24.6 meV per atom with them on their usual meshes. In our tests on small cells of metals, the k-points left errors of up to 4 meV per atom in the mixing energy.", "The structure is the supercell's average, in Ta5Si3's symmetry, and the atoms lie up to 0.06 Å from its sites. A learned potential took the relaxation's first steps, and DFT finished it.", "The formation energy is relative to bcc Ta, diamond Si and α-Ga."]}, "run_times": {"this_property": ["r²SCAN single point, 4 runs (16 atoms): from 9 s (36 k-points, spin-polarised) to 16 s (147 k-points, spin-polarised, light settings) on 4 vCPUs (AMD EPYC), summing to 50 s.", "r²SCAN single point (16 atoms, 432 k-points): 8 s on 16 vCPUs (AMD EPYC).", "r²SCAN relaxation, 2 runs (16 atoms): 9 s (144 k-points, 5 steps) and 10 s (432 k-points, 3 steps) on 16 vCPUs (AMD EPYC).", "r²SCAN single point with band energies (16 atoms, 200 k-points, bands at 90 k-points): 10 s on 16 vCPUs (AMD EPYC).", "r²SCAN single point with density of states (16 atoms, 75 k-points, 600-point k-mesh for the density of states): 9 s on 16 vCPUs (AMD EPYC).", "r²SCAN+SOC single point with density of states (16 atoms, 75 k-points, 600-point k-mesh for the density of states): 17 s on 16 vCPUs (AMD EPYC).", "The learned potential PET-MAD, first guess at the structure, which DFT may not use (16 atoms): 10 s on 4 vCPUs (AMD EPYC).", "r²SCAN single point, 4 runs (16 atoms): from 9 s (147 k-points, light settings) to 18 s (147 k-points, spin-polarised, light settings) on 4 vCPUs (AMD EPYC), summing to 58 s.", "r²SCAN single point, 4 runs: from 12 s (16 atoms, 432 k-points) to 4.1 min (64 atoms, 120 k-points) on 16 vCPUs (AMD EPYC), summing to 6.2 min.", "r²SCAN relaxation, 2 runs (5 steps): 11 s (16 atoms, 144 k-points) and 2.8 min (64 atoms, 48 k-points) on 16 vCPUs (AMD EPYC).", "r²SCAN single point with band energies (16 atoms, 200 k-points, bands at 90 k-points): 16 s on 16 vCPUs (AMD EPYC).", "The learned potential PET-MAD, relaxations of the shaken end members, with the choice of their supercell (64 atoms): 37 s on 4 vCPUs (AMD EPYC).", "icet and the learned potential PET-MAD, search for a special quasirandom structure, and its relaxation to start DFT from (64 atoms): 39 s on 4 vCPUs (AMD EPYC).", "Together these used 3.0 vCPU-hours.", "Of these, the runs added for a random alloy's supercell (methods run: r²SCAN, a learned potential) used 2.9 vCPU-hours.", "A calculation may also rest on runs that weren't added for it.", "Its runs, timed or not, include those on its pure end members."]}}